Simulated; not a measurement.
{"formula": "ScNiPtAl", "space_group": "F-43m", "property": "orbital make-up of the electronic states", "method": {"name": "r²SCAN, with Löwdin's projections of the states", "program": "our DFT code", "known_error": "In our tests on 61 crystals, our DFT code and VASP agreed within 0.05 eV on a centre and 1 point on a share nine times in ten, but another choice of orbitals often changes a share by 10 to 60% of itself, and typically moves a centre by 0.1 eV, or by 0.3 for an early metal's d and 0.7 for a metal's p."}, "notes": ["Our DFT code projects the states on free atoms' orbitals, made orthogonal by Löwdin's method, and our own script averages over energy, so counts and shares are approximate.", "A shell's centre is the mean energy of the middle 80% of its filled states, over all its element's atoms, and its marks are the means around their 10% and 90% points. Its count includes its share of the bonds, so a formally empty shell has one too.", "Energies are from the Fermi level, and states are counted down to −12 eV, or −17 for Sc 3d and Al 3p. A shell may have gaps between its marks, so its centre is a mean and needn't be a level. Weight in a distant band can pull a mark far out, and the centre too.", "Densities of states are of both spins, and are converged to about 5%, except beside narrow peaks and in dips. Those at the Fermi level are averaged over about 0.1 eV, so beside a steep edge they take in its tail.", "The rest of the states lies in shells that aren't named, such as most elements' outer s, or in no orbital, as between the atoms. Most metals' empty p shells aren't projected on, so their neighbours' counts and shares take in part of that weight.", "The d shell of Sc is wide enough to take in part of the neighbours' states, so its weight in the filled states and at the Fermi level can be too high.", "These states are calculated without spin–orbit coupling, which would split Pt 5d."], "caution": "The crystal's structure or ground state is in some doubt; see the notes after the results.", "values": {"filled_shells": {"Sc 3d": {"electrons_per_atom": 2.0, "centre_eV": -2.95, "lower_mark_eV": -5.9, "upper_mark_eV": -0.5}, "Ni 3d": {"electrons_per_atom": 8.9, "centre_eV": -2.01, "lower_mark_eV": -3.2, "upper_mark_eV": -1.0}, "Pt 5d": {"electrons_per_atom": 9.0, "centre_eV": -4.24, "lower_mark_eV": -5.5, "upper_mark_eV": -2.4}, "Al 3p": {"electrons_per_atom": 2.5, "centre_eV": -3.6, "lower_mark_eV": -6.3, "upper_mark_eV": -0.7}}, "states_at_the_fermi_level_per_eV_per_atom": 0.34, "mean_states_per_eV_per_atom_in_ranges_from_the_fermi_level": {"−1.5 to 0 eV": 0.55, "−0.3 to 0 eV": 0.43, "0 to 0.3 eV": 0.4, "0 to 1.5 eV": 0.42}, "shares_at_the_fermi_level_percent": {"Ni 3d": 31, "Sc 3d": 23, "Al 3p": 17, "Pt 5d": 15, "the rest": 13}, "states_at_the_fermi_level_per_eV_per_atom_of_its_element": {"Sc 3d": 0.32, "Ni 3d": 0.43, "Pt 5d": 0.2, "Al 3p": 0.24}}, "structure": {"cell": {"a": 6.194}, "sites": [["Sc", "4a", 0, 0, 0], ["Ni", "4c", 0.25, 0.25, 0.25], ["Pt", "4d", 0.75, 0.75, 0.75], ["Al", "4b", 0.5, 0.5, 0.5]], "relaxed_in": "r²SCAN", "starting_structure": "a calculated one from the Open Quantum Materials Database"}, "ground_state": {"method": "r²SCAN", "program": "our DFT code", "energy_above_hull_meV_per_atom": 67, "magnetic_order": "antiferromagnetic"}, "notes_on_the_results": {"notes": ["Within 1.5 eV of the Fermi level the density of states, per eV and atom and averaged over about 0.1 eV, is highest (1.07) at the lower end of that range. Within 1.5 eV of the Fermi level it is lowest (0.16) at −0.95 eV.", "The remaining notes are on the crystal's structure and ground state.", "Only some starts reach its moments, and DFT often gives such a metal moments that the real one lacks, so this one's may not be real."]}, "run_times": {"this_property": ["Our DFT code, r²SCAN single point with density of states (8 atoms, 10×10×10 k-mesh, 18×18×18 k-mesh for the density of states, spin-polarised): 61 s on 16 vCPUs (AMD EPYC)."]}}